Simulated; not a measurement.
{"material": "amorphous Sn₇₉Al₇In₇Zn₇ oxide", "nominal_atomic_percent": {"Al": 2.45, "In": 2.45, "O": 65.03, "Sn": 27.62, "Zn": 2.45}, "how_its_cells_were_made": "The learned potential PET-MAD-S 1.6 cooled 6 melts of about 100 atoms (starting temperature 3200 to 3600 K) at 70 to 79 K/ps, with its pressure corrected to DFT's, to 45% of their starting temperature, and then to 300 K in a few ps. VASP, in r²SCAN+rVV10 without spin, then relaxed each glass's atoms and volume at 0 K. Springs kept the hot anions from pairing. So fast a quench leaves more disorder than a real glass has, and the composition may really crystallise or unmix.", "cell": "Number 5 of 6. One cell's values scatter about the glass's.", "atoms_in_the_cell": {"Al": 2, "In": 2, "O": 64, "Sn": 28, "Zn": 2}, "structure": {"method": "A learned potential's quench, last relaxed in r²SCAN+rVV10 by our DFT code.", "cubic_cell_side_angstrom": 10.752, "positions_angstrom": {"Al": [[3.95, 9.62, 1.53], [6.53, 6.15, 3.4]], "In": [[10.75, 9.66, 5.54], [8.68, 6.31, 5.86]], "O": [[8.48, 0.93, 0.03], [0.38, 4.26, 7.84], [4.99, 3.96, 5.26], [4.83, 4.45, 0.28], [10.19, 4.87, 2.62], [3.48, 2.68, 7.61], [6.75, 5.7, 1.69], [9.83, 7.74, 4.72], [1.01, 1.31, 8.97], [5.71, 4.23, 8.19], [4.49, 7.46, 8.17], [10.09, 6.92, 10.24], [10.7, 1.94, 0.72], [4.19, 8.95, 6.09], [2.22, 3.71, 5.21], [10.0, 4.67, 5.37], [2.67, 8.69, 2.59], [8.11, 3.88, 10.3], [2.14, 4.81, 0.98], [2.94, 5.91, 6.42], [1.99, 2.78, 2.63], [5.4, 2.52, 2.14], [6.36, 1.74, 7.19], [8.56, 9.69, 9.2], [0.44, 1.78, 6.14], [7.69, 0.06, 2.53], [2.83, 4.86, 9.02], [6.07, 2.33, 10.12], [2.85, 9.51, 8.3], [4.14, 4.95, 2.68], [7.78, 8.48, 1.11], [8.44, 2.47, 5.45], [6.07, 1.24, 4.71], [3.7, 0.31, 2.7], [6.56, 9.79, 6.68], [5.17, 9.51, 3.8], [6.03, 8.85, 9.78], [1.94, 7.33, 0.48], [10.31, 2.25, 3.44], [2.09, 6.21, 3.66], [7.61, 5.14, 4.29], [8.9, 1.69, 8.03], [8.44, 4.31, 7.72], [10.52, 9.84, 7.57], [2.61, 10.07, 0.44], [5.52, 10.44, 1.04], [4.58, 0.51, 8.89], [1.2, 7.18, 8.39], [3.18, 2.25, 10.6], [0.21, 9.6, 10.21], [10.46, 7.76, 2.2], [7.11, 6.28, 9.58], [3.27, 1.06, 5.29], [7.29, 7.78, 3.71], [5.02, 6.69, 4.24], [9.26, 6.81, 7.79], [10.18, 10.21, 2.15], [1.24, 10.7, 4.12], [8.06, 2.92, 2.22], [4.62, 7.76, 1.24], [8.81, 10.2, 4.89], [1.8, 8.59, 5.54], [6.77, 6.96, 6.41], [10.68, 4.51, 10.35]], "Sn": [[3.08, 6.62, 1.98], [2.66, 0.41, 9.51], [4.32, 3.39, 9.37], [1.33, 5.89, 9.97], [4.74, 2.21, 6.02], [2.18, 4.19, 7.19], [7.26, 2.91, 8.61], [0.46, 3.69, 1.41], [9.0, 5.45, 9.37], [1.44, 1.93, 4.44], [7.6, 0.67, 5.93], [9.28, 1.23, 1.93], [3.6, 5.21, 4.63], [10.12, 8.31, 8.78], [5.95, 8.33, 5.24], [3.6, 3.29, 1.58], [7.26, 10.11, 0.01], [3.12, 9.88, 4.41], [10.01, 0.47, 9.28], [6.36, 7.23, 0.35], [8.97, 3.76, 3.87], [6.66, 3.68, 0.93], [0.94, 9.05, 1.25], [5.72, 0.6, 2.86], [2.69, 7.81, 7.18], [4.98, 9.47, 8.12], [9.89, 3.13, 6.77], [8.86, 8.84, 3.0]], "Zn": [[5.89, 6.14, 7.93], [0.19, 6.48, 3.62]]}}, "density": {"method": "The volume that VASP's r²SCAN+rVV10 gave after the learned potential's quench.", "known_error": "It was 4% from the measured density (root mean square) in 45 oxide glasses and dense films.", "g_per_cm3": 6.36}, "thermal_conductivity": {"method": "Calculated by the harmonic theory of Allen and Feldman, in r²SCAN+rVV10 without spin, by our plane-wave PAW DFT code. That relaxed the cell's atoms again at its volume, to 0.003 eV/Å, and found its force constants by perturbation theory, at 500 eV and Γ. They were interpolated to 4×4×4 wavevectors, with the long-ranged forces of the Born charges. A mode's diffusivity sums its couplings to the others by the heat flux, and we gave that sum's delta function a Gaussian's standard deviation of 1.1 meV, which is four spacings of the lower half of the modes. The modes have Bose–Einstein statistics, and the structure is frozen at every temperature. Anharmonicity, the long free paths of sound waves, any electrons' heat and a film's interfaces are left out.", "known_error": "It usually reads low, and it failed its check on films. For about 55 bulk oxide glasses at room temperature, it gave a median 0.8 of the measured value, and 0.65 to 1.1 for eight in ten. About a quarter of those were measured as diffusivities, which we multiplied by our own heat capacities. For 19 oxide and nitride films the median was 0.8 too, but that range was 0.5 to 1.6, and it predicted the changes between one laboratory's films no better than assuming none. In–Zn and In–Ga–Zn oxides read 0.45 to 0.75, and no oxide of Hf or Zr could be checked. Other temperatures are nearly unchecked, and the cold values can be much lower still, as Si₃N₄'s was at 100 K.", "at_300_k_w_per_m_k": 0.796, "along_x_y_and_z_at_300_k_w_per_m_k": [0.845, 0.779, 0.765], "by_temperature_w_per_m_k": {"100 K": 0.423, "150 K": 0.566, "200 K": 0.669, "250 K": 0.743, "300 K": 0.796, "400 K": 0.862, "500 K": 0.899, "600 K": 0.921}}, "dielectric_response": {"method": "Perturbation theory in r²SCAN+rVV10 by our DFT code, on a shifted 2×2×2 mesh, with the ions' part from the harmonic modes at Γ. One soft mode can dominate that part in a cell.", "known_error": "These weren't themselves checked against measurements. In 356 oxide cells both constants were a median 2% above those of a method in VASP, whose static constant erred by about 25% against measured oxides. That one was 1.6 to 1.8 times too high for five of nine films with much La or Zr, and only 0.4 to 0.6 of the four highest measured constants, those of Nb₂O₅, SrTa₂O₆, LaLuO₃ and a bismuth borate.", "electronic_dielectric_constant": 4.19, "static_dielectric_constant": 14.4, "mean_born_charges_e": {"Al": 2.97, "In": 3.38, "O": -2.05, "Sn": 4.08, "Zn": 2.23}}, "run_times": ["r²SCAN+rVV10 relaxation, perturbation theory with a field and Allen–Feldman sums in our DFT code (98 atoms): 689 s on 16 vCPUs (AMD EPYC)."]}